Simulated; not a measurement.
{"formula": "HgGa2Cl8", "space_group": "C2/m", "property": "spin–orbit splittings at the band edges", "method": {"name": "r²SCAN with spin–orbit coupling", "program": "dft", "known_error": "In our tests on 11 semiconductors with no atom heavier than tellurium, r²SCAN's split-off energies were typically 5% under the measured ones (in Carrier and Wei, arXiv:cond-mat/0403409), while its gaps are usually too narrow, and its spin splittings have had only one test against measurement (Sakano et al., arXiv:1205.3005)."}, "notes": ["The bands, and so the gap, were made self-consistent with spin–orbit coupling, with no atom moved.", "The crystal has an inversion, which with time reversal keeps every level twofold, so no band's spins are split.", "The remaining notes are on the crystal's structure and ground state.", "The crystal lies 9 meV per atom above another structure of this formula, one built by analogy with a form of CdGa₂Cl₈, in space group Pc.", "The gap of a halide in r²SCAN+rVV10 is typically 25 to 35% too narrow, by our tests."], "caution": "The crystal's structure or ground state is in some doubt; see the notes after the results.", "values": {"r²SCAN_gap_without_the_coupling_eV": 3.14, "r²SCAN_gap_with_the_coupling_eV": 3.13, "valence_top_at": "Γ", "conduction_bottom_at": "Γ", "valence_spin_splitting_meV": 0, "valence_spin_splitting_coefficient_α_eV_Å": 0, "conduction_spin_splitting_meV": 0, "conduction_spin_splitting_coefficient_α_eV_Å": 0}, "structure": {"cell": {"a": 12.915, "b": 7.516, "c": 6.121, "beta": 95.22}, "sites": [["Hg", "2a", 0, 0, 0], ["Ga", "4i", 0.1848, 0, 0.6314], ["Cl", "4i", 0.1799, 0, 0.2716], ["Cl", "4i", 0.3442, 0, 0.7576], ["Cl", "8j", 0.0939, 0.2268, 0.7468]], "relaxed_in": "r²SCAN+rVV10", "starting_structure": "a calculated one from the Open Quantum Materials Database"}, "ground_state": {"method": "r²SCAN+rVV10", "program": "dft", "energy_above_hull_meV_per_atom": 9, "magnetic_order": "none"}, "notes_on_the_results": {"notes": ["Without the coupling, neither edge is a threefold level that lies clear of the other bands, so no split-off energy is given.", "The remaining notes are on the crystal's structure and ground state.", "The crystal's relaxation moved far from the starting structure."]}, "run_times": {"this_property": ["r²SCAN single point, 2 runs (11 atoms): 7 s (30 k-points) and 18 s (126 k-points) on 4 vCPUs (AMD EPYC).", "r²SCAN single point with band energies (11 atoms, 30 k-points, bands at 77 k-points): 5 s on 16 vCPUs (AMD EPYC).", "r²SCAN single point with band energies (11 atoms, 30 k-points, bands at 20 k-points): 13 s on 4 vCPUs (AMD EPYC).", "r²SCAN+SOC single point with band energies (11 atoms, 30 k-points, with a search for the band edges over many further k-points): 15 s on 16 vCPUs (AMD EPYC).", "Together these used 7.9 vCPU-minutes."]}}